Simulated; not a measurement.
{"formula": "CoZn6", "space_group": "Cmmm", "property": "relaxed structure and formation energy", "method": {"name": "r²SCAN", "program": "dft", "known_error": "On magnetic metals in our tests, it missed measured formation enthalpies by 0.08 eV per atom and volumes by 2% on average. Its competing phases and elements may have used any of our builds. Put on one zero, their energies agreed within 0.13 meV per atom in nine of ten, but about one magnetic run in fifty ended in another state."}, "notes": ["A learned potential took the relaxation's first steps, and DFT finished it. No distortion of lower symmetry was looked for, except any that an order of spins or orbitals brings, so the crystal may be unstable against one.", "The hull is built from a list of measured and predicted phases of these elements, in the same method. Most of those were relaxed by a learned potential and then loosely by DFT, which in a few left the potential's cell as it was.", "In our tests the cohesive energies of 22 transition metals missed by 0.4 eV per atom on average, and a compound carries its elements' errors in proportion.", "The states at the Fermi level are averaged over about 0.1 eV.", "A label such as Zn1 counts that element's sites, in the structure's order.", "The formation energy is relative to ferromagnetic fcc Co (lower in r²SCAN than its usual form) and hcp Zn.", "r²SCAN puts the magnetic metals Cr, Fe and Co too low in energy beside many of their compounds, so one that has been made can seem unstable, most of all where that element is among its competing phases. In our tests, the formation energies of CoSb, Co₂P, Zr₂Co, HfCo₂, FeGe, FeSi and Cr₃Si lay about 0.1 to 0.2 eV per atom above measured ones, but those of Pt's alloys with Cr or Fe (CrPt₃, FePt, FePt₃ and Fe₃Pt) lay about as far below.", "r²SCAN can give a metal moments that are too large, or that the real one lacks, and can choose the wrong order."], "caution": "Some of these results are doubtful; see the notes after them.", "structure": {"cell": {"a": 6.53, "b": 7.693, "c": 3.938}, "sites": [["Co", "2a", 0, 0, 0], ["Zn", "4e", 0.25, 0.25, 0], ["Zn", "4h", 0.3049, 0, 0.5], ["Zn", "4j", 0, 0.2039, 0.5]], "relaxed_in": "r²SCAN", "before_relaxation": {"source": "a calculated one from the Alexandria database", "space_group": "Cmcm", "cell": {"a": 7.406, "b": 6.615, "c": 8.358}, "sites": [["Co", "4c", 0, 0.0354, 0.25], ["Zn", "8e", 0.182, 0, 0], ["Zn", "8f", 0, 0.3369, 0.0771], ["Zn", "8g", 0.1942, 0.726, 0.25]]}}, "values": {"formation_energy_eV_per_atom": -0.011, "energy_above_hull_meV_per_atom": 53, "cohesive_energy_eV_per_atom": 1.95, "band_gap_eV": 0.0, "states_at_fermi_level_per_eV_per_atom": 0.29, "unenhanced_sommerfeld_coefficient_mJ_per_K2_per_mol_of_atoms": 0.69, "density_g_per_cm3": 7.57, "volume_Å3_per_atom": 14.13, "magnetic_order": "antiferromagnetic", "kind_of_order_is_decided_in_this_method": true, "net_moment_μB_per_formula_unit": 0.0, "dimensions_of_bonding": 3, "is_polar": false, "nearest_neighbours_Å": {"Co–Zn": 2.52, "Zn–Zn": 2.53}, "neighbours": {"Co": "12 Zn (8 at 2.52 and 4 at 2.80 Å) [cuboctahedron]", "Zn1": "2 Co at 2.52 Å and 10 Zn (4 at 2.58, 4 at 2.78 and 2 at 3.27 Å)", "Zn2": "9 Zn at 2.53 to 2.78 Å and 2 Co at 2.80 Å", "Zn3": "2 Co at 2.52 Å and 8 Zn (2 at 2.53, 4 at 2.58 and 2 at 2.61 Å)"}, "shortest_distances_of_other_pairs_Å": {"Co–Co": 3.94}, "lowest_mixture_of_other_formulas": [{"formula": "Co2Zn11", "space_group": "I-43m", "share_of_atoms": 0.704, "formation_energy_eV_per_atom": -0.065, "structure_is_from": "the Materials Project"}, {"formula": "Co7Zn53", "space_group": "P2", "share_of_atoms": 0.296, "formation_energy_eV_per_atom": -0.059, "structure_is_from": "the Materials Project"}], "energy_above_that_mixture_meV_per_atom": 53}, "notes_on_the_results": {"notes": ["The crystal's relaxation moved far from the starting structure.", "The crystal's relaxation began in space group Cmcm with 14 atoms in the primitive cell, and ended within 0.03 Å of the higher symmetry of space group Cmmm.", "No other structure of this formula was found to lie lower.", "Its electrons could fill whole bands, but these overlap the next by at least 1.50 eV."]}, "run_times": {"relaxation_and_ground_state": ["The learned potential PET-OMat, first guess at the structure, which DFT may not use (14 atoms): 9 s on 4 vCPUs (AMD EPYC).", "r²SCAN single point, 4 runs: from 20 s (14 atoms, 48 k-points, spin-polarised) to 71 s (28 atoms, 128 k-points, spin-polarised, light settings) on 4 vCPUs, summing to 2.3 min.", "r²SCAN single point, 12 runs (spin-polarised): from 8 s (14 atoms, 240 k-points, light settings) to 39 s (56 atoms, 64 k-points, light settings) on 16 vCPUs, summing to 4.4 min.", "r²SCAN relaxation, 3 runs (14 atoms, 192 k-points): from 44 s (7 steps) to 2.2 min (spin-polarised, 9 steps) on 4 vCPUs (Intel Xeon 6975P-C), summing to 4.2 min.", "r²SCAN relaxation, 3 runs (spin-polarised): from 30 s (14 atoms, 500 k-points, 5 steps) to 1.9 min (28 atoms, 240 k-points, 5 steps) on 16 vCPUs (AMD EPYC), summing to 3.3 min.", "r²SCAN relaxation (14 atoms, 480 k-points, spin-polarised, 5 steps): 4 s on one H100 GPU.", "r²SCAN single point with band energies (14 atoms, 480 k-points, bands at 341 k-points, spin-polarised): 71 s on 16 vCPUs (AMD EPYC).", "Together these used 2.8 vCPU-hours and 4 s of an H100."]}}